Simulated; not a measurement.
{"layers_of": "CH3CH(CH3)O", "formula": "C3H7O", "series": "Only the coverage changes.", "face": "TiN(100)", "about": "Part of a network of reactions for the thermal atomic layer deposition of TiN on itself. The slab was cut from the crystal at rev-vdW-DF2's lattice (a = 4.230 Å), and is 6.4 Å thick, with its lowest 50% of atoms held and N and Ti outermost. In rev-vdW-DF2 it had the lowest surface energy of 6 endings with the film's own formula, of 6 low-index faces that aren't polar, each in its smallest cell. In rev-vdW-DF2's tests of this slab with Cl, CO and an adatom, a finer k-mesh than the energies' moved an energy of adsorption by up to 0.03 eV (1.4%), a wider cell (where the site was the same) by 0.010 eV (0.5%), and more held layers by 0.12 eV (6.2%), where the percentages are of those energies' mean size. Its low work function can bring the program's warning of density in the vacuum, but 7.5 Å more vacuum moved the energies of NH₃, NH₂ and Br by under 0.001 eV (0.1% of their binding). Vibrations are taken on a rigid slab, so by the reduced mass the stretch of a bond to one of its N, other than H's, can be a quarter or more too low.", "method": "Plane-wave PAW DFT in our DFT code. rev-vdW-DF2 made the structures and vibrations, from starts that learned potentials proposed, and r²SCAN+rVV10, optB88-vdW and RPBE are single points on those structures. optB88-vdW is close kin to rev-vdW-DF2, so their agreement shows little. RPBE has no dispersion, so it binds large fragments too weakly, to the slab and to each other. A star marks what is adsorbed. Energies are electronic, with no zero-point energy unless they say so. PET-MAD ran with D3 dispersion. The slab is Ti48N48, with its lowest 48 atoms held, in a cell of 1.07 nm² by 25 Å, with a dipole correction. Its k-mesh is 2×2 shifted for structures and 3×3 for energies, which are extrapolated from a Gaussian smearing of 0.2 eV. Each energy had a search for lower electronic states. rev-vdW-DF2's also tested for a magnet, and the other methods have spin only where it found one. Each layer is the lowest that was found with every copy whole and touching the slab, and with no atom of the slab over about 1.8 Å from its site. It has to repeat with the cell, so an order that doesn't fit is missed. Copies may not come within bonding distance, of about 1.25 single bonds, except by metal, Si or B atoms, or as bare P. Nothing here tests a layer against breaking up, or against a compound of the film.", "known_errors": ["Against 9 binding energies of H, O and small molecules on Ru, Rh and Ir, derived from measurements, the mean absolute error was 0.33 eV (29% of the mean size) in rev-vdW-DF2, 0.49 (43%) in r²SCAN+rVV10, 0.33 (29%) in optB88-vdW and 0.29 (25%) in RPBE. In rev-vdW-DF2, all of them were too strong. RPBE's error is mostly that of NH₃ and two alkanes, which it binds too weakly or not at all. In rev-vdW-DF2, 7 differences between them of over 0.2 eV (0.61 on average) were 25% off, and 100% had the right sign. So rev-vdW-DF2 missed our pass mark (0.2 eV and 25%, with differences under 50% off and 85% right in sign). Trends between faces are barely tested. No measured case had a halogen, a precursor or a large ligand, or was on Mo or a compound.", "Against the 7 densest layers seen in vacuum on Ru and Rh, the mean absolute error was 0.10 of a layer (17% of the mean size) in rev-vdW-DF2, 0.14 (23%) in r²SCAN+rVV10, 0.10 (17%) in optB88-vdW and 0.08 (14%) in RPBE. Ours end where one more molecule binds by under 30 kT, partly at assumed temperatures, and Cl's and Br's were 56% and 31% too dense in rev-vdW-DF2, though slow sticking may limit the measured ones. Against 2 measured falls of binding with coverage on Ru, the mean absolute error was 0.18 eV (41% of the mean size) in rev-vdW-DF2, 0.15 (34%) in r²SCAN+rVV10, 0.18 (40%) in optB88-vdW and 0.07 (16%) in RPBE. So rev-vdW-DF2 met our pass mark (20% in the layers, and 0.2 eV and 50% in the falls). No measured case was of a large ligand, or on Mo or a compound.", "For 42 random fragments and faces, a search twice as long from another seed differed by 0.010 eV a copy on average over 216 counts (4% of their mean change with coverage), and 0.24 at worst, where no atom of the slab had moved by over 0.8 Å. Where one had, it was 0.037 eV a copy on average over 69 counts (11% of their mean change with coverage), and 0.23 at worst.", "In 54 random cases with no spin in the narrower cells, VASP's r²SCAN+rVV10 gave the changes in a copy's mean energy with coverage within 0.011 eV of this program's on average (2.4% of their mean size), and 0.05 eV at worst."], "search": "At each count the learned potential PET-MAD began 48 to 96 relaxations, of ordered and random arrangements and of changes to the lowest. Another learned potential also ranked the lowest, with short anneals. DFT relaxed up to 5 of each count, and a lower one may exist.", "reaction": "3 CH4(g) + H2O(g) → CH3CH(CH3)O* + 3.5 H2(g)", "how_to_read": "A further copy's energy is the mean for those added since the row before. Structures have z from the clean slab's highest atom, and leave out H. Distances between copies leave out H.", "clean_face_in_rev-vdW-DF2": {"sides_Å": [[10.78, 0.0], [-4.15, 9.96]], "repeats_of_its_smallest_cell": 12, "work_function_eV": 3.17, "highest_atoms_Å": "Ti 2.91 7.05 -2.17; Ti 5.40 5.39 -2.17; Ti 7.89 3.73 -2.17; Ti -1.24 6.22 -2.17; Ti 1.25 4.56 -2.17; Ti 3.74 2.90 -2.17; Ti 6.23 1.24 -2.17; Ti 4.57 9.54 -2.17; Ti -0.40 2.08 -2.17; Ti 2.08 0.42 -2.17; Ti 0.42 8.71 -2.17; Ti 7.06 7.88 -2.17; N 2.50 9.13 -2.15; N 4.99 7.47 -2.14; N 7.48 5.81 -2.15; N -1.65 8.30 -2.14; N 0.84 6.64 -2.14; N 3.33 4.98 -2.15; N 5.82 3.32 -2.14; N 8.31 1.66 -2.14; N -0.82 4.15 -2.15; N 1.67 2.49 -2.15; N 4.16 0.83 -2.15; N 0.01 0.00 -2.14; Ti 2.50 9.13 -0.15; Ti 4.99 7.47 -0.15; Ti 7.48 5.81 -0.15; Ti -1.65 8.30 -0.15; Ti 0.84 6.64 -0.15; Ti 3.33 4.98 -0.15; Ti 5.82 3.32 -0.15; Ti 8.31 1.66 -0.15; Ti -0.82 4.15 -0.15; Ti 1.67 2.49 -0.15; Ti 4.16 0.83 -0.15; Ti 0.01 0.00 -0.15; N 2.91 7.05 0.00; N 5.40 5.39 0.00; N 7.89 3.73 0.00; N -1.23 6.22 0.00; N 1.25 4.56 0.00; N 3.74 2.90 0.00; N 6.23 1.24 0.00; N 4.57 9.54 0.00; N -0.41 2.07 0.00; N 2.08 0.41 0.00; N 0.42 8.71 0.00; N 7.06 7.88 0.00"}, "layers": [{"copies": 1, "per_nm²": 0.9, "each_further_copy_eV": {"rev-vdW-DF2": 0.84, "r²SCAN+rVV10": 0.87, "optB88-vdW": 0.64, "RPBE": 1.94, "range": "1.30 eV, 121% of their mean size (0.23 eV without RPBE)", "signs": "agree"}, "in_rev-vdW-DF2": {"copies_by_their_bonds": {"O to 1 Ti": 1}, "bonds_to_the_slab_Å": {"O–Ti": "1.86"}, "mean_bader_charge_e": -0.59, "work_function_eV": 3.3, "largest_move_of_a_slab_atom_Å": 0.31, "structure_Å": "C -0.12 2.16 3.69; C 0.96 1.46 2.87; C 1.99 0.75 3.73; O 1.59 2.37 2.02"}}, {"copies": 2, "per_nm²": 1.9, "each_further_copy_eV": {"rev-vdW-DF2": 0.71, "r²SCAN+rVV10": 0.73, "optB88-vdW": 0.47, "RPBE": 2.01, "range": "1.54 eV, 157% of their mean size (0.26 eV without RPBE)", "signs": "agree"}, "mean_of_all_copies_eV": {"rev-vdW-DF2": 0.78, "r²SCAN+rVV10": 0.8, "optB88-vdW": 0.56, "RPBE": 1.98}, "in_rev-vdW-DF2": {"copies_by_their_bonds": {"O to 1 Ti": 2}, "bonds_to_the_slab_Å": {"O–Ti": "1.83 to 1.86"}, "to_the_nearest_other_copy_Å": "3.48", "mean_bader_charge_e": -0.57, "work_function_eV": 3.2, "largest_move_of_a_slab_atom_Å": 0.36, "structure_Å": "C 2.99 1.04 3.46; C 1.60 1.62 3.19; C 0.53 0.53 3.07; O 1.63 2.42 2.03; C 8.20 3.56 3.57; C 7.41 2.41 2.93; C 6.88 1.42 3.97; O 8.23 1.72 2.02"}}, {"copies": 3, "per_nm²": 2.8, "each_further_copy_eV": {"rev-vdW-DF2": 0.67, "r²SCAN+rVV10": 0.72, "optB88-vdW": 0.41, "RPBE": 1.98, "range": "1.57 eV, 166% of their mean size (0.31 eV without RPBE)", "signs": "agree"}, "mean_of_all_copies_eV": {"rev-vdW-DF2": 0.74, "r²SCAN+rVV10": 0.77, "optB88-vdW": 0.51, "RPBE": 1.98}, "in_rev-vdW-DF2": {"copies_by_their_bonds": {"O to 1 Ti": 3}, "bonds_to_the_slab_Å": {"O–Ti": "1.83 to 1.86"}, "to_the_nearest_other_copy_Å": "3.50 to 3.55", "mean_bader_charge_e": -0.57, "work_function_eV": 3.28, "largest_move_of_a_slab_atom_Å": 0.36, "structure_Å": "C 7.39 3.59 3.85; C 6.43 4.32 2.92; C 5.32 5.05 3.67; O 5.87 3.41 2.01; C 0.97 5.26 4.00; C 0.02 5.86 2.97; C -1.02 6.79 3.59; O 0.77 6.58 2.02; C 3.49 1.07 3.05; C 2.07 1.63 3.17; C 1.02 0.54 3.39; O 1.73 2.40 2.04"}}, {"copies": 4, "per_nm²": 3.7, "each_further_copy_eV": {"rev-vdW-DF2": 0.56, "r²SCAN+rVV10": 0.56, "optB88-vdW": 0.25, "RPBE": 2.34, "range": "2.09 eV, 225% of their mean size (0.31 eV without RPBE)", "signs": "agree"}, "mean_of_all_copies_eV": {"rev-vdW-DF2": 0.7, "r²SCAN+rVV10": 0.72, "optB88-vdW": 0.44, "RPBE": 2.07}, "in_rev-vdW-DF2": {"copies_by_their_bonds": {"O to 1 Ti": 4}, "bonds_to_the_slab_Å": {"O–Ti": "1.83 to 1.85"}, "to_the_nearest_other_copy_Å": "3.36 to 3.51", "mean_bader_charge_e": -0.56, "work_function_eV": 3.07, "largest_move_of_a_slab_atom_Å": 0.36, "structure_Å": "C 3.11 1.19 3.46; C 1.69 1.67 3.20; C 0.67 0.53 3.12; O 1.66 2.44 2.02; C -0.88 7.29 3.60; C 0.11 6.20 3.20; C -0.55 4.83 3.03; O 0.78 6.59 2.02; C 7.70 1.91 4.35; C 7.21 1.37 3.02; C 6.89 -0.13 3.10; O 8.18 1.61 2.03; C 3.79 5.41 2.94; C 4.87 6.47 3.15; C 6.23 5.85 3.45; O 4.97 7.33 2.04"}}, {"copies": 5, "per_nm²": 4.7, "each_further_copy_eV": {"rev-vdW-DF2": 1.14, "r²SCAN+rVV10": 1.14, "optB88-vdW": 0.87, "RPBE": 2.98, "range": "2.11 eV, 138% of their mean size (0.27 eV without RPBE)", "signs": "agree"}, "mean_of_all_copies_eV": {"rev-vdW-DF2": 0.79, "r²SCAN+rVV10": 0.8, "optB88-vdW": 0.53, "RPBE": 2.25}, "in_rev-vdW-DF2": {"copies_by_their_bonds": {"O to 1 Ti": 5}, "bonds_to_the_slab_Å": {"O–Ti": "1.83 to 1.85"}, "to_the_nearest_other_copy_Å": "3.11 to 3.57", "mean_bader_charge_e": -0.55, "work_function_eV": 3.19, "largest_move_of_a_slab_atom_Å": 0.37, "structure_Å": "C -1.17 5.10 3.14; C -2.23 6.19 3.00; C -2.95 6.45 4.32; O -3.18 5.83 2.01; C -0.23 10.54 4.46; C -0.30 9.75 3.15; C 0.62 8.53 3.24; O 0.03 10.58 2.05; C 2.98 5.61 4.33; C 3.97 5.71 3.18; C 4.38 7.16 2.90; O 3.41 5.11 2.04; C 6.21 2.95 2.90; C 7.09 1.71 2.99; C 7.72 1.57 4.38; O 8.10 1.73 2.00; C 1.23 2.16 2.82; C 0.16 1.09 3.07; C 0.35 0.36 4.40; O 0.12 0.14 2.02"}}, {"copies": 6, "per_nm²": 5.6, "each_further_copy_eV": {"rev-vdW-DF2": 1.77, "r²SCAN+rVV10": 1.64, "optB88-vdW": 1.51, "RPBE": 4.46, "range": "2.95 eV, 126% of their mean size (0.26 eV without RPBE)", "signs": "agree"}, "mean_of_all_copies_eV": {"rev-vdW-DF2": 0.95, "r²SCAN+rVV10": 0.94, "optB88-vdW": 0.69, "RPBE": 2.62}, "in_rev-vdW-DF2": {"copies_by_their_bonds": {"O to 1 Ti": 6}, "bonds_to_the_slab_Å": {"O–Ti": "1.82 to 1.86"}, "to_the_nearest_other_copy_Å": "3.06 to 3.19", "mean_bader_charge_e": -0.54, "work_function_eV": 3.19, "largest_move_of_a_slab_atom_Å": 0.42, "structure_Å": "C 0.94 7.47 4.37; C 1.00 7.96 2.92; C 2.27 8.79 2.71; O 0.91 6.88 2.00; C -2.47 5.47 4.27; C -2.18 6.24 2.98; C -2.36 7.74 3.17; O -3.06 5.80 1.96; C 1.69 1.84 4.47; C 1.77 2.96 3.42; C 0.88 4.13 3.80; O 1.53 2.51 2.10; C 5.45 2.90 4.40; C 5.61 2.25 3.03; C 4.45 1.29 2.74; O 5.72 3.21 2.00; C 10.21 0.21 2.81; C 9.37 1.46 3.02; C 8.70 1.43 4.39; O 8.41 1.59 1.99; C 4.92 7.13 4.41; C 4.93 6.41 3.06; C 3.71 5.53 2.88; O 5.01 7.34 1.99"}}, {"copies": 7, "per_nm²": 6.5, "each_further_copy_eV": {"rev-vdW-DF2": 3.42, "r²SCAN+rVV10": 3.29, "optB88-vdW": 3.2, "RPBE": 6.34, "range": "3.14 eV, 77% of their mean size (0.22 eV without RPBE)", "signs": "agree"}, "mean_of_all_copies_eV": {"rev-vdW-DF2": 1.3, "r²SCAN+rVV10": 1.28, "optB88-vdW": 1.05, "RPBE": 3.15}, "in_rev-vdW-DF2": {"copies_by_their_bonds": {"O to 1 Ti": 5, "H to 1 Ti; O to 1 Ti": 1, "C to 1 Ti; H to 1 Ti; O to 1 Ti": 1}, "bonds_to_the_slab_Å": {"C–Ti": "2.65", "H–Ti": "2.08 to 2.15", "O–Ti": "1.83 to 1.86"}, "to_the_nearest_other_copy_Å": "2.92 to 3.07", "mean_bader_charge_e": -0.53, "work_function_eV": 3.19, "largest_move_of_a_slab_atom_Å": 0.48, "structure_Å": "C 1.09 7.40 4.39; C 1.01 7.87 2.93; C 2.21 8.76 2.65; O 0.93 6.79 2.00; C -1.26 4.31 2.46; C -2.05 5.54 2.88; C -2.66 5.47 4.28; O -3.07 5.75 1.92; C -3.47 9.74 2.61; C -2.67 8.51 2.93; C -2.01 8.59 4.32; O -1.70 8.33 1.92; C 1.66 1.97 4.57; C 1.87 3.05 3.51; C 1.28 4.33 4.08; O 1.46 2.70 2.18; C 5.22 2.78 4.41; C 5.47 2.18 3.02; C 4.35 1.22 2.64; O 5.69 3.16 2.03; C 8.89 -0.02 4.04; C 8.93 1.36 3.40; C 8.32 2.33 4.41; O 8.30 1.42 2.11; C 4.99 6.81 4.38; C 4.99 6.31 2.94; C 3.76 5.46 2.68; O 5.05 7.37 1.99"}}, {"copies": 8, "per_nm²": 7.5, "each_further_copy_eV": {"rev-vdW-DF2": 7.26, "r²SCAN+rVV10": 7.2, "optB88-vdW": 7.14, "RPBE": 10.26, "range": "3.12 eV, 39% of their mean size (0.12 eV without RPBE)", "signs": "agree"}, "mean_of_all_copies_eV": {"rev-vdW-DF2": 2.05, "r²SCAN+rVV10": 2.02, "optB88-vdW": 1.81, "RPBE": 4.04}, "in_rev-vdW-DF2": {"copies_by_their_bonds": {"O to 1 Ti": 4, "C to 1 Ti; H to 1 Ti; O to 1 Ti": 3, "C to 1 Ti; O to 1 Ti": 1}, "bonds_to_the_slab_Å": {"C–Ti": "2.46 to 2.58", "H–Ti": "2.03 to 2.14", "O–Ti": "1.78 to 1.91"}, "to_the_nearest_other_copy_Å": "2.77 to 2.92", "mean_bader_charge_e": -0.53, "work_function_eV": 3.16, "largest_move_of_a_slab_atom_Å": 0.64, "structure_Å": "C 3.09 2.54 4.33; C 1.81 2.17 3.60; C 0.66 2.56 4.54; O 1.69 2.59 2.22; C 5.96 7.28 4.75; C 4.76 7.21 3.79; C 3.66 7.93 4.59; O 4.97 7.58 2.39; C -1.59 5.29 4.38; C -1.54 5.42 2.83; C -2.94 5.64 2.31; O -0.95 4.35 2.07; C 5.62 0.47 4.37; C 5.73 0.55 2.81; C 4.32 0.71 2.26; O 6.39 -0.52 2.10; C 8.86 0.44 3.90; C 8.89 1.74 3.14; C 8.11 2.71 3.98; O 8.29 1.61 1.88; C 1.43 5.50 4.13; C 1.43 6.71 3.20; C 0.57 7.76 3.86; O 0.93 6.46 1.91; C 5.47 4.25 4.22; C 5.18 4.46 2.72; C 3.72 4.66 2.36; O 5.75 3.44 1.93; C -3.65 9.80 2.38; C -2.77 8.68 2.90; C -2.24 8.95 4.32; O -1.77 8.37 1.95"}}, {"copies": 9, "per_nm²": 8.4, "mean_of_all_copies_eV": {"rev-vdW-DF2": 3.61, "r²SCAN+rVV10": 3.67, "optB88-vdW": 3.39, "RPBE": 5.64}, "in_rev-vdW-DF2": {"copies_by_their_bonds": {"O to 1 Ti": 5, "H to 1 Ti; O to 1 Ti": 1, "O to 2 Ti": 1, "C to 1 Ti; H to 1 Ti; O to 1 N and 2 Ti": 1, "C to 1 Ti; H to 1 Ti; O to 2 Ti": 1}, "bonds_to_the_slab_Å": {"C–Ti": "2.37", "H–Ti": "1.93 to 2.02", "O–N": "1.50", "O–Ti": "1.88 to 2.27"}, "to_the_nearest_other_copy_Å": "2.49 to 2.88", "mean_bader_charge_e": -0.54, "work_function_eV": 2.88, "largest_move_of_a_slab_atom_Å": 1.16, "structure_Å": "C 7.32 1.16 5.15; C 7.81 2.01 3.91; C 8.92 2.82 4.58; O 8.19 1.57 2.55; C 3.35 5.78 4.27; C 3.66 6.06 2.79; C 5.07 6.53 2.48; O 3.32 5.00 1.91; C 1.14 7.74 4.78; C 0.32 6.75 3.93; C 0.02 5.64 4.96; O 0.70 6.31 2.60; C 6.79 10.66 5.35; C 5.96 9.89 4.28; C 5.47 8.67 5.13; O 6.39 9.62 2.89; C 6.14 4.66 4.40; C 5.21 3.66 3.67; C 4.81 2.72 4.86; O 5.67 3.18 2.37; C -2.55 7.86 4.69; C -1.94 8.95 3.81; C -1.01 9.74 4.77; O -1.52 8.61 2.44; C 1.52 3.31 3.68; C 1.68 2.00 2.96; C 3.10 1.81 2.55; O 0.87 1.91 1.81; C 8.38 5.91 2.71; C 8.34 4.49 2.26; C 9.74 4.02 2.12; O 7.54 4.46 1.06; C 3.48 8.95 3.25; C 2.41 9.28 2.30; C 1.23 10.11 2.65; O 2.06 8.15 1.60"}}], "denser_layers": "The search stopped once further copies bound over 3.5 eV more weakly than a lone one on PET-MAD. Beyond 7 in the cell further copies bind over 3.5 eV more weakly than a lone one in rev-vdW-DF2, so those rows are forced packings. A real layer may saturate well before that, or take up more by rebuilding the face further.", "unevenness": "In rev-vdW-DF2 these counts lie above patches of a thinner and a denser layer: 2 (0.16 eV a cell), 3 (0.14 eV a cell). Either the copies gather into islands, or the denser layer rebuilds the face, or the cell or the search missed a lower arrangement.", "lower_structures": ["In rev-vdW-DF2, with 9 in the cell, a start in which one of the slab's atoms left its site ended 11.01 eV a cell lower, so that layer is at best metastable."], "whether_the_methods_agree_on_further_copies": {"margin_eV": 0.05, "on_each_member's_sign": {"agree": 8, "disagree": 0}, "on_each_pair's_order": {"agree": 22, "disagree": 4, "too_close_to_tell": 2}}, "doubts": ["Some of these results are doubtful; see the notes after them."], "notes_on_the_results": {"doubts": ["With 9 in the cell, atoms of the slab move by up to 1.2 Å, which the listed structures don't show. So those energies include a lifting of atoms or a rebuilding of the face, which wasn't searched for itself. They can lie several eV a cell above the lowest, so no further copy's energy is listed between such a row and the next."]}, "run_times": ["a search for a fragment's layers with the learned potential PET-MAD (195 atoms): 9,045 s on 16 vCPUs (Intel Xeon).", "anneals by molecular dynamics, and relaxations with a learned potential, and not DFT, 9 runs (107 to 195 atoms): 48 to 120 s each on one shared H100.", "relaxations with a learned potential, and not DFT, 9 runs (107 to 195 atoms): 1 to 6 s each on one shared H100.", "rev-vdW-DF2 relaxation of a slab in our DFT code, 37 runs (96 to 195 atoms): 71 to 1,074 s each on 16 vCPUs (AMD EPYC, Intel Xeon).", "rev-vdW-DF2 single point on a slab in our DFT code, with a search for lower electronic states, 11 runs (96 to 195 atoms): 53 to 1,373 s each on 16 vCPUs (AMD EPYC, Intel Xeon).", "r²SCAN+rVV10 single point on a slab in our DFT code, with a search for lower electronic states, 10 runs (96 to 195 atoms): 139 to 786 s each on 16 vCPUs (AMD EPYC, Intel Xeon).", "optB88-vdW single point on a slab in our DFT code, with a search for lower electronic states, 10 runs (96 to 195 atoms): 53 to 264 s each on 16 vCPUs (AMD EPYC, Intel Xeon).", "RPBE single point on a slab in our DFT code, with a search for lower electronic states, 10 runs (96 to 195 atoms): 43 to 133 s each on 16 vCPUs (AMD EPYC, Intel Xeon)."]}